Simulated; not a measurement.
{"formula": "Pb3Bi2S6", "space_group": "C2/m", "property": "band gap under pressure", "method": {"name": "r²SCAN+rVV10, from cells of slightly less and more volume with the shape and atoms relaxed, at 0 K", "program": "dft", "known_error": "In our tests of r²SCAN on nine mostly stiff crystals without moments, the gap's dE/d ln V was on average 1.0 eV from the measured one and its dE/dP 7 meV per GPa, though a soft crystal's error per GPa can be many times that."}, "notes": ["The remaining notes are on the crystal's structure and ground state.", "The ground state's two gaps alone don't show whether spin–orbit coupling has inverted the bands.", "Without spin–orbit coupling, the gap in r²SCAN+rVV10 of a compound of Pb, Bi or Po can be far wider than the real one, as it is in PbTe and Bi₂Te₃.", "With spin–orbit coupling a gap in r²SCAN+rVV10 is usually too narrow, unless the bands are inverted, so it needn't be nearer the real one than the gap without."], "caution": "Some of these results are doubtful; see the notes after them.", "values": {"gap_slope_with_pressure_meV_per_GPa": -70.6, "gap_slope_with_log_volume_eV": 3.57, "least_direct_gap_slope_with_log_volume_eV": 3.57, "hydrostatic_bulk_modulus_GPa": 50.6}, "structure": {"cell": {"a": 13.523, "b": 4.074, "c": 20.939, "beta": 92.71}, "sites": [["Pb", "4i", 0.0775, 0, 0.3643], ["Pb", "4i", 0.1742, 0, 0.7639], ["Pb", "4i", 0.3643, 0, 0.0456], ["Bi", "4i", 0.0959, 0, 0.1352], ["Bi", "4i", 0.3589, 0, 0.4506], ["S", "2a", 0, 0, 0], ["S", "2c", 0, 0, 0.5], ["S", "4i", 0.1829, 0, 0.2504], ["S", "4i", 0.266, 0, 0.8977], ["S", "4i", 0.2697, 0, 0.5822], ["S", "4i", 0.4356, 0, 0.3358], ["S", "4i", 0.464, 0, 0.1637]], "relaxed_in": "r²SCAN+rVV10", "starting_structure": "a calculated one from the Materials Project"}, "ground_state": {"method": "r²SCAN+rVV10", "program": "dft", "energy_above_hull_meV_per_atom": 4, "band_gap_eV": 0.76, "band_gap_with_spin_orbit_eV": 0.26, "magnetic_order": "none"}, "notes_on_the_results": {"notes": ["With 2% less and more volume (steps of 0.02 in ln V), and the shape and atoms relaxed, the pressure changes by +1.09 and −0.94 GPa, which is a bulk modulus of 50.6 GPa. Each 1% of volume changes a by 0.31%, b by 0.27% and c by 0.41%, and the angles too.", "The r²SCAN+rVV10 gap changes by −71 meV when squeezed and by +72 meV when stretched, so dE/d ln V is 3.57 eV and dE/dP is −70.6 meV per GPa.", "The gap stays direct, so the least direct gap has nearly the same slope.", "Spin–orbit coupling more than halves the gap in r²SCAN+rVV10, so these values, which leave it out, may be far off."]}, "run_times": {"this_property": ["r²SCAN+rVV10 relaxation in a fixed cell, 7 runs (22 atoms, 80 k-points): from 22 s (1 step) to 61 s (7 steps) on 16 vCPUs (AMD EPYC), summing to 4.9 min.", "r²SCAN+rVV10 single point with band energies, 3 runs (22 atoms, 48 k-points, bands at 31 k-points): 14 to 16 s each on 16 vCPUs (AMD EPYC), summing to 46 s.", "Together these used 90 vCPU-minutes."]}}